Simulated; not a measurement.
{"formula": "LiNiPO4", "space_group": "Pnma", "property": "relaxed structure and ground state", "method": {"name": "r²SCAN+D4", "program": "dft", "in_general": "The crystal is relaxed with density functional theory in a plane-wave PAW code, using r²SCAN+D4, with spin. That is r²SCAN, a meta-GGA functional, with the D4 correction for dispersion forces. DFT starts from a learned potential's guess (PET-MAD or PET-OMat) where that lies near the starting structure, and from the starting structure too where the guess goes far. A few collinear magnetic orders are tried wherever a moment survives, and the relaxation keeps the starting symmetry unless such an order lowers it. All this is at 0 K, for perfectly ordered crystals, without zero-point energy, spin–orbit coupling or a Hubbard U. D4 adds an attraction between pairs of atoms, whose strength goes by their elements, their numbers of neighbours and their estimated charges, and a term for triples. For many elements the pairs' strength can change abruptly with the number of neighbours, which put steps of up to 40 meV per atom in the energies of their measured crystals as we scaled the cells. Such steps turned up with Be, Na, Mg, K, Ca, Cr, Mn, Fe, Co, Ni, Rb, Sr, Tc, Ru, Pd, In, Sn, Cs, Ba, Eu, Re, Os, Tl and Pb, though seldom with some of them. Smaller ones, of up to about 7 meV per atom, also turned up with some of the other elements, most often Mo and W."}, "notes": ["The dispersion term of r²SCAN+D4 can change abruptly with an atom's number of neighbours. As we scaled measured crystals' cells, this put steps of up to 12 meV per atom in the energies of some with Ni. We didn't check this crystal or its elements' references for such a step. One could make its cell and energy wrong."], "structure": {"cell": {"a": 9.964, "b": 5.819, "c": 4.655}, "sites": [["Li", "4a", 0, 0, 0], ["Ni", "4c", 0.2258, 0.25, 0.4841], ["P", "4c", 0.4066, 0.25, 0.9176], ["O", "4c", 0.0504, 0.25, 0.7043], ["O", "4c", 0.4025, 0.25, 0.2442], ["O", "8d", 0.1656, 0.5406, 0.2757]], "relaxed_in": "r²SCAN+D4", "starting_structure": "a measured one from the Crystallography Open Database", "before_relaxation": {"space_group": "Pnma", "cell": {"a": 10.032, "b": 5.854, "c": 4.677}, "sites": [["Li", "4a", 0, 0, 0], ["Ni", "4c", 0.2244, 0.25, 0.4825], ["P", "4c", 0.4057, 0.25, 0.9167], ["O", "4c", 0.0508, 0.25, 0.6978], ["O", "4c", 0.3992, 0.25, 0.2427], ["O", "8d", 0.1668, 0.5439, 0.2783]]}}, "values": {"volume_Å3_per_atom": 9.64, "density_g_per_cm3": 3.95, "formation_energy_eV_per_atom": -2.205, "band_gap_eV": 2.97, "least_direct_gap_eV": 3.04, "magnetic_order": "antiferromagnetic", "net_spin_moment_μB_per_formula_unit": 0.0, "largest_atomic_spin_moment_μB": 1.67}, "measured": ["Measured at an unlisted temperature: a = 10.032 Å, b = 5.854 Å and c = 4.677 Å (Abrahams and Easson, Acta Crystallographica C, 1993; COD 2001689). The relaxed volume is 1.7% smaller. In the measured cell, the relaxed fractional coordinates put every atom within 0.04 Å of its measured place."], "notes_on_the_results": {"notes": ["Relaxed LiNiPO₄: space group Pnma, 28 atoms in the primitive cell, 9.64 Å³ per atom, 3.95 g/cm³", "Neighbours: Li has 6 O (2 at 2.06, 2 at 2.10 and 2 at 2.12 Å) [LiO₆ octahedron, angles 73 to 107°]. Ni has 6 O at 2.03 to 2.12 Å [NiO₆ octahedron, angles 70 to 112°]. P has 4 O (1 at 1.52, 1 at 1.54 and 2 at 1.56 Å). O1 has 1 P at 1.54 Å, 1 Ni at 2.03 Å and 2 Li at 2.06 Å. O2 has 1 P at 1.52 Å, 1 Ni at 2.09 Å and 2 Li at 2.12 Å. O3 has 1 P at 1.56 Å, 2 Ni at 2.04 and 2.12 Å and 1 Li at 2.10 Å. The shortest Li–Li distance is 2.91 Å, Li–Ni 3.10 Å and Ni–Ni 3.76 Å.", "Formation energy: −2.205 eV per atom, from bcc Li (space group Im-3m), ferromagnetic fcc Ni (space group Fm-3m), black P (space group Cmce; measured enthalpies usually start from red P or else from white P, which lies higher) and O₂ molecules.", "Magnetism: antiferromagnetic, with no net moment. Spins are opposed in all of the Ni–Ni pairs at 3.76 Å and in none at 4.65 Å. The spins form alternating (010) layers, 2.9 Å apart. The moments within atomic spheres, whose radii are about 0.4 of each atom's shortest bond and so grow with it, are Ni ±1.67, O1 ±0.04, O2 ±0.03 μB.", "This is the lowest state found from 15 collinear starts. On the structure relaxed from parallel spins, rougher runs with fewer k-points give the states these energies in meV per Ni, by the share of Ni–Ni pairs that are opposed: this order (all at 3.76 Å, none at 4.65 Å and none at 5.44 Å), −13.6; half at 3.76 Å, none at 4.65 Å and none at 5.44 Å, −10.6; half at 3.76 Å, all at 4.65 Å and all at 5.44 Å, −10.3; half at 3.76 Å, none at 4.65 Å and half at 5.44 Å, −10.3; parallel, 0. With each relaxed and with the full k-points, this state lies 13.9 meV per Ni below parallel spins. The list leaves out further states, from −10.1 up.", "Band gap (r²SCAN+D4): 2.97 eV, indirect, from Γ to the zone-boundary point k = (0, 0.5, 0.5). The least direct gap is 3.04 eV, at the zone-boundary point k = (0, 0.5, 0.5). Here k is in the reciprocal axes of the conventional cell."]}, "run_times": {"this_calculation": ["The learned potential PET-OMat, first guess at the structure, which DFT may not use (28 atoms): 10 s on 4 vCPUs (AMD EPYC).", "r²SCAN+D4 single point, 11 runs (28 atoms): from 7 s (24 k-points, light settings) to 21 s (36 k-points, spin-polarised) on 4 vCPUs, summing to 2.4 min.", "r²SCAN+D4 single point, 11 runs (spin-polarised): from 7 s (56 atoms, 15 k-points, light settings) to 24 s (28 atoms, 144 k-points) on 16 vCPUs, summing to 1.9 min.", "r²SCAN+D4 relaxation, 2 runs (28 atoms, spin-polarised): 10 s (36 k-points, 7 steps) and 43 s (144 k-points, 5 steps) on 16 vCPUs (Intel Xeon).", "r²SCAN+D4 single point with band energies, 2 runs (28 atoms, 144 k-points, spin-polarised): 18 s (bands at 19 k-points) and 25 s (bands at 72 k-points) on 16 vCPUs (AMD EPYC).", "Together these used 67 vCPU-minutes."]}}